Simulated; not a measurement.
{"series": "A free film of a compound in the phase monoclinic (P2₁/c) with (-111) faces, 6 layers of cations thick, at its crystal's own lattice, with 2 × (H2O taken up) on each face of the cell, doped with 1 × (1 Si for the host's cation) in the cell", "what_changes": "the compound", "about": "These values are gathered from the members' own records, and the series may have further members that aren't given here. A pair of members is compared in the methods that have both. The methods disagree on it if two put it in opposite orders, each by more than any stated margin, and it's otherwise too close to tell if one is within that margin. Signs are counted likewise. A percentage is null where the mean size is within the margin. Agreement between methods doesn't show that they're right.", "quantities": [{"quantity": "the segregation energy from the middle to the top layer, in eV for each atom of the first-named dopant", "methods_and_checks": ["Single points, in VASP unless another code is named, on r²SCAN+rVV10 structures that the learned potential PET-MAD searched, at 0 K with static nuclei. One-shot HSE06 is HSE06's energy and levels on r²SCAN+rVV10's orbitals, without self-consistency. Each member is in the lowest form that was found to keep its phase and its dopants' depth, and their sites in those needn't be alike. r²SCAN+rVV10's segregation energies, against 4 estimated from annealed surfaces (Y in ZrO2 and Al2O3, Ca in MgO and Mg in Al2O3): 143% off on average (our mark is 50%), and 3 are too large in size; 4 of 4 have the right sign. This missed our marks. Their trends across dopants, and the solution energies, are unchecked. A search with twice the effort, from another seed, found a lower form, by over 0.05 eV a cell, in 3 of 35 of the dopants' depths that keep their phase. The largest gain was 1.05 eV a cell, or 70% of their mean solution energy."], "members": [{"member": "HfO2", "note": "Its record lists doubts.", "r²SCAN+rVV10": -1.315, "r²SCAN": -1.327, "PBEsol": -1.153, "LDA": -1.35, "one-shot HSE06": -1.385}, {"member": "ZrO2", "note": "Its record lists doubts.", "r²SCAN+rVV10": -1.335, "r²SCAN": -1.283, "PBEsol": -1.363, "LDA": -1.647, "one-shot HSE06": -1.37}, {"member": "Hf0.5Zr0.5O2", "note": "Its record lists doubts.", "r²SCAN+rVV10": -1.345, "r²SCAN": -1.253, "PBEsol": -1.343, "LDA": -1.571, "one-shot HSE06": -1.195}], "agreement": {"margin": 0.03, "all methods": {"on_each_member's_sign": {"agree": 3, "disagree": 0}, "on_each_pair's_order": {"agree": 0, "disagree": 2, "too_close_to_tell": 1}}, "r²SCAN against r²SCAN+rVV10": {"on_each_member's_sign": {"agree": 3, "disagree": 0}, "on_each_pair's_order": {"agree": 0, "disagree": 0, "too_close_to_tell": 3}, "mean_difference": 0.044, "mean_absolute_difference_as_percent_of_the_mean_size": 3.9, "mean_absolute_difference_in_changes_between_members_as_percent_of_their_mean_size": null}, "PBEsol against r²SCAN+rVV10": {"on_each_member's_sign": {"agree": 3, "disagree": 0}, "on_each_pair's_order": {"agree": 0, "disagree": 0, "too_close_to_tell": 3}, "mean_difference": 0.0453, "mean_absolute_difference_as_percent_of_the_mean_size": 4.8, "mean_absolute_difference_in_changes_between_members_as_percent_of_their_mean_size": null}, "LDA against r²SCAN+rVV10": {"on_each_member's_sign": {"agree": 3, "disagree": 0}, "on_each_pair's_order": {"agree": 0, "disagree": 0, "too_close_to_tell": 3}, "mean_difference": -0.191, "mean_absolute_difference_as_percent_of_the_mean_size": 14.3, "mean_absolute_difference_in_changes_between_members_as_percent_of_their_mean_size": null}, "one-shot HSE06 against r²SCAN+rVV10": {"on_each_member's_sign": {"agree": 3, "disagree": 0}, "on_each_pair's_order": {"agree": 0, "disagree": 0, "too_close_to_tell": 3}, "mean_difference": 0.015, "mean_absolute_difference_as_percent_of_the_mean_size": 6.4, "mean_absolute_difference_in_changes_between_members_as_percent_of_their_mean_size": null}}}, {"quantity": "the segregation energy from the middle to the second layer, in eV for each atom of the first-named dopant", "methods_and_checks": ["Single points, in VASP unless another code is named, on r²SCAN+rVV10 structures that the learned potential PET-MAD searched, at 0 K with static nuclei. One-shot HSE06 is HSE06's energy and levels on r²SCAN+rVV10's orbitals, without self-consistency. Each member is in the lowest form that was found to keep its phase and its dopants' depth, and their sites in those needn't be alike. r²SCAN+rVV10's segregation energies, against 4 estimated from annealed surfaces (Y in ZrO2 and Al2O3, Ca in MgO and Mg in Al2O3): 143% off on average (our mark is 50%), and 3 are too large in size; 4 of 4 have the right sign. This missed our marks. Their trends across dopants, and the solution energies, are unchecked. A search with twice the effort, from another seed, found a lower form, by over 0.05 eV a cell, in 3 of 35 of the dopants' depths that keep their phase. The largest gain was 1.05 eV a cell, or 70% of their mean solution energy."], "members": [{"member": "HfO2", "note": "Its record lists doubts.", "r²SCAN+rVV10": -0.281, "r²SCAN": -0.331, "PBEsol": -0.106, "LDA": -0.142, "one-shot HSE06": -0.375}, {"member": "ZrO2", "note": "Its record lists doubts.", "r²SCAN+rVV10": -0.498, "r²SCAN": -0.478, "PBEsol": -0.478, "LDA": -0.597, "one-shot HSE06": -0.51}, {"member": "Hf0.5Zr0.5O2", "note": "Its record lists doubts.", "r²SCAN+rVV10": -0.386, "r²SCAN": -0.363, "PBEsol": -0.352, "LDA": -0.463, "one-shot HSE06": -0.387}], "agreement": {"margin": 0.03, "all methods": {"on_each_member's_sign": {"agree": 3, "disagree": 0}, "on_each_pair's_order": {"agree": 2, "disagree": 0, "too_close_to_tell": 1}}, "r²SCAN against r²SCAN+rVV10": {"on_each_member's_sign": {"agree": 3, "disagree": 0}, "on_each_pair's_order": {"agree": 3, "disagree": 0}, "mean_difference": -0.00233, "mean_absolute_difference_as_percent_of_the_mean_size": 8.0, "mean_absolute_difference_in_changes_between_members_as_percent_of_their_mean_size": 33.6}, "PBEsol against r²SCAN+rVV10": {"on_each_member's_sign": {"agree": 3, "disagree": 0}, "on_each_pair's_order": {"agree": 3, "disagree": 0}, "mean_difference": 0.0763, "mean_absolute_difference_as_percent_of_the_mean_size": 19.7, "mean_absolute_difference_in_changes_between_members_as_percent_of_their_mean_size": 71.4}, "LDA against r²SCAN+rVV10": {"on_each_member's_sign": {"agree": 3, "disagree": 0}, "on_each_pair's_order": {"agree": 3, "disagree": 0}, "mean_difference": -0.0123, "mean_absolute_difference_as_percent_of_the_mean_size": 27.0, "mean_absolute_difference_in_changes_between_members_as_percent_of_their_mean_size": 109.7}, "one-shot HSE06 against r²SCAN+rVV10": {"on_each_member's_sign": {"agree": 3, "disagree": 0}, "on_each_pair's_order": {"agree": 2, "disagree": 0, "too_close_to_tell": 1}, "mean_difference": -0.0357, "mean_absolute_difference_as_percent_of_the_mean_size": 9.2, "mean_absolute_difference_in_changes_between_members_as_percent_of_their_mean_size": 42.9}}}, {"quantity": "the segregation energy from the second to the top layer, in eV for each atom of the first-named dopant", "methods_and_checks": ["Single points, in VASP unless another code is named, on r²SCAN+rVV10 structures that the learned potential PET-MAD searched, at 0 K with static nuclei. One-shot HSE06 is HSE06's energy and levels on r²SCAN+rVV10's orbitals, without self-consistency. Each member is in the lowest form that was found to keep its phase and its dopants' depth, and their sites in those needn't be alike. r²SCAN+rVV10's segregation energies, against 4 estimated from annealed surfaces (Y in ZrO2 and Al2O3, Ca in MgO and Mg in Al2O3): 143% off on average (our mark is 50%), and 3 are too large in size; 4 of 4 have the right sign. This missed our marks. Their trends across dopants, and the solution energies, are unchecked. A search with twice the effort, from another seed, found a lower form, by over 0.05 eV a cell, in 3 of 35 of the dopants' depths that keep their phase. The largest gain was 1.05 eV a cell, or 70% of their mean solution energy."], "members": [{"member": "HfO2", "note": "Its record lists doubts.", "r²SCAN+rVV10": -1.034, "r²SCAN": -0.996, "PBEsol": -1.048, "LDA": -1.208, "one-shot HSE06": -1.01}, {"member": "ZrO2", "note": "Its record lists doubts.", "r²SCAN+rVV10": -0.837, "r²SCAN": -0.805, "PBEsol": -0.886, "LDA": -1.051, "one-shot HSE06": -0.861}, {"member": "Hf0.5Zr0.5O2", "note": "Its record lists doubts.", "r²SCAN+rVV10": -0.959, "r²SCAN": -0.89, "PBEsol": -0.991, "LDA": -1.108, "one-shot HSE06": -0.808}], "agreement": {"margin": 0.03, "all methods": {"on_each_member's_sign": {"agree": 3, "disagree": 0}, "on_each_pair's_order": {"agree": 2, "disagree": 1}}, "r²SCAN against r²SCAN+rVV10": {"on_each_member's_sign": {"agree": 3, "disagree": 0}, "on_each_pair's_order": {"agree": 3, "disagree": 0}, "mean_difference": 0.0463, "mean_absolute_difference_as_percent_of_the_mean_size": 4.9, "mean_absolute_difference_in_changes_between_members_as_percent_of_their_mean_size": 18.8}, "PBEsol against r²SCAN+rVV10": {"on_each_member's_sign": {"agree": 3, "disagree": 0}, "on_each_pair's_order": {"agree": 3, "disagree": 0}, "mean_difference": -0.0317, "mean_absolute_difference_as_percent_of_the_mean_size": 3.4, "mean_absolute_difference_in_changes_between_members_as_percent_of_their_mean_size": 17.8}, "LDA against r²SCAN+rVV10": {"on_each_member's_sign": {"agree": 3, "disagree": 0}, "on_each_pair's_order": {"agree": 3, "disagree": 0}, "mean_difference": -0.179, "mean_absolute_difference_as_percent_of_the_mean_size": 19.0, "mean_absolute_difference_in_changes_between_members_as_percent_of_their_mean_size": 33.0}, "one-shot HSE06 against r²SCAN+rVV10": {"on_each_member's_sign": {"agree": 3, "disagree": 0}, "on_each_pair's_order": {"agree": 2, "disagree": 1}, "mean_difference": 0.0503, "mean_absolute_difference_as_percent_of_the_mean_size": 7.0, "mean_absolute_difference_in_changes_between_members_as_percent_of_their_mean_size": 88.8}}}, {"quantity": "the solution energy in the middle, against the dopants' and the host's own compounds, in eV for each atom of the first-named dopant", "methods_and_checks": ["Single points, in VASP unless another code is named, on r²SCAN+rVV10 structures that the learned potential PET-MAD searched, at 0 K with static nuclei. One-shot HSE06 is HSE06's energy and levels on r²SCAN+rVV10's orbitals, without self-consistency. Each member is in the lowest form that was found to keep its phase and its dopants' depth, and their sites in those needn't be alike. r²SCAN+rVV10's segregation energies, against 4 estimated from annealed surfaces (Y in ZrO2 and Al2O3, Ca in MgO and Mg in Al2O3): 143% off on average (our mark is 50%), and 3 are too large in size; 4 of 4 have the right sign. This missed our marks. Their trends across dopants, and the solution energies, are unchecked. A search with twice the effort, from another seed, found a lower form, by over 0.05 eV a cell, in 3 of 35 of the dopants' depths that keep their phase. The largest gain was 1.05 eV a cell, or 70% of their mean solution energy."], "members": [{"member": "HfO2", "note": "Its record lists doubts.", "r²SCAN+rVV10": 2.135, "r²SCAN": 2.26, "PBEsol": 1.884, "LDA": 1.759, "one-shot HSE06": 2.365}, {"member": "ZrO2", "note": "Its record lists doubts.", "r²SCAN+rVV10": 2.063, "r²SCAN": 2.12, "PBEsol": 1.975, "LDA": 1.932, "one-shot HSE06": 2.218}, {"member": "Hf0.5Zr0.5O2", "note": "Its record lists doubts.", "r²SCAN+rVV10": 2.087, "r²SCAN": 2.15, "PBEsol": 1.984, "LDA": 1.919, "one-shot HSE06": 2.241}], "agreement": {"margin": 0.03, "all methods": {"on_each_member's_sign": {"agree": 3, "disagree": 0}, "on_each_pair's_order": {"agree": 0, "disagree": 2, "too_close_to_tell": 1}}, "r²SCAN against r²SCAN+rVV10": {"on_each_member's_sign": {"agree": 3, "disagree": 0}, "on_each_pair's_order": {"agree": 2, "disagree": 0, "too_close_to_tell": 1}, "mean_difference": 0.0817, "mean_absolute_difference_as_percent_of_the_mean_size": 3.9, "mean_absolute_difference_in_changes_between_members_as_percent_of_their_mean_size": 94.4}, "PBEsol against r²SCAN+rVV10": {"on_each_member's_sign": {"agree": 3, "disagree": 0}, "on_each_pair's_order": {"agree": 0, "disagree": 2, "too_close_to_tell": 1}, "mean_difference": -0.147, "mean_absolute_difference_as_percent_of_the_mean_size": 7.0, "mean_absolute_difference_in_changes_between_members_as_percent_of_their_mean_size": 226.4}, "LDA against r²SCAN+rVV10": {"on_each_member's_sign": {"agree": 3, "disagree": 0}, "on_each_pair's_order": {"agree": 0, "disagree": 2, "too_close_to_tell": 1}, "mean_difference": -0.225, "mean_absolute_difference_as_percent_of_the_mean_size": 10.7, "mean_absolute_difference_in_changes_between_members_as_percent_of_their_mean_size": 340.3}, "one-shot HSE06 against r²SCAN+rVV10": {"on_each_member's_sign": {"agree": 3, "disagree": 0}, "on_each_pair's_order": {"agree": 2, "disagree": 0, "too_close_to_tell": 1}, "mean_difference": 0.18, "mean_absolute_difference_as_percent_of_the_mean_size": 8.6, "mean_absolute_difference_in_changes_between_members_as_percent_of_their_mean_size": 105.6}}}, {"quantity": "the solution energy in the top layer, against the dopants' and the host's own compounds, in eV for each atom of the first-named dopant", "methods_and_checks": ["Single points, in VASP unless another code is named, on r²SCAN+rVV10 structures that the learned potential PET-MAD searched, at 0 K with static nuclei. One-shot HSE06 is HSE06's energy and levels on r²SCAN+rVV10's orbitals, without self-consistency. Each member is in the lowest form that was found to keep its phase and its dopants' depth, and their sites in those needn't be alike. r²SCAN+rVV10's segregation energies, against 4 estimated from annealed surfaces (Y in ZrO2 and Al2O3, Ca in MgO and Mg in Al2O3): 143% off on average (our mark is 50%), and 3 are too large in size; 4 of 4 have the right sign. This missed our marks. Their trends across dopants, and the solution energies, are unchecked. A search with twice the effort, from another seed, found a lower form, by over 0.05 eV a cell, in 3 of 35 of the dopants' depths that keep their phase. The largest gain was 1.05 eV a cell, or 70% of their mean solution energy."], "members": [{"member": "HfO2", "note": "Its record lists doubts.", "r²SCAN+rVV10": 0.821, "r²SCAN": 0.932, "PBEsol": 0.731, "LDA": 0.409, "one-shot HSE06": 0.98}, {"member": "ZrO2", "note": "Its record lists doubts.", "r²SCAN+rVV10": 0.728, "r²SCAN": 0.837, "PBEsol": 0.611, "LDA": 0.284, "one-shot HSE06": 0.848}, {"member": "Hf0.5Zr0.5O2", "note": "Its record lists doubts.", "r²SCAN+rVV10": 0.743, "r²SCAN": 0.897, "PBEsol": 0.642, "LDA": 0.348, "one-shot HSE06": 1.045}], "agreement": {"margin": 0.03, "all methods": {"on_each_member's_sign": {"agree": 3, "disagree": 0}, "on_each_pair's_order": {"agree": 1, "disagree": 1, "too_close_to_tell": 1}}, "r²SCAN against r²SCAN+rVV10": {"on_each_member's_sign": {"agree": 3, "disagree": 0}, "on_each_pair's_order": {"agree": 2, "disagree": 0, "too_close_to_tell": 1}, "mean_difference": 0.125, "mean_absolute_difference_as_percent_of_the_mean_size": 16.3, "mean_absolute_difference_in_changes_between_members_as_percent_of_their_mean_size": 48.4}, "PBEsol against r²SCAN+rVV10": {"on_each_member's_sign": {"agree": 3, "disagree": 0}, "on_each_pair's_order": {"agree": 2, "disagree": 0, "too_close_to_tell": 1}, "mean_difference": -0.103, "mean_absolute_difference_as_percent_of_the_mean_size": 13.4, "mean_absolute_difference_in_changes_between_members_as_percent_of_their_mean_size": 29.0}, "LDA against r²SCAN+rVV10": {"on_each_member's_sign": {"agree": 3, "disagree": 0}, "on_each_pair's_order": {"agree": 2, "disagree": 0, "too_close_to_tell": 1}, "mean_difference": -0.417, "mean_absolute_difference_as_percent_of_the_mean_size": 54.6, "mean_absolute_difference_in_changes_between_members_as_percent_of_their_mean_size": 52.7}, "one-shot HSE06 against r²SCAN+rVV10": {"on_each_member's_sign": {"agree": 3, "disagree": 0}, "on_each_pair's_order": {"agree": 1, "disagree": 1, "too_close_to_tell": 1}, "mean_difference": 0.194, "mean_absolute_difference_as_percent_of_the_mean_size": 25.3, "mean_absolute_difference_in_changes_between_members_as_percent_of_their_mean_size": 195.7}}}, {"quantity": "the change in the top's vacuum level over the bottom's, with the dopants in the top layer, in eV", "methods_and_checks": ["Single points, in VASP unless another code is named, on r²SCAN+rVV10 structures that the learned potential PET-MAD searched, at 0 K with static nuclei. One-shot HSE06 is HSE06's energy and levels on r²SCAN+rVV10's orbitals, without self-consistency. Each member is in the lowest form that was found to keep its phase and its dopants' depth, and their sites in those needn't be alike. It hasn't been checked against measurements. A search with twice the effort, from another seed, found a lower form, by over 0.05 eV a cell, in 3 of 35 of the dopants' depths that keep their phase. The largest gain was 1.05 eV a cell, or 70% of their mean solution energy. With hydrogen on the faces, the levels depend on which of several nearly tied arrangements is lowest. In 33 of our first 94 watered films with several forms, those within 0.1 eV of each other differed by over 0.5 eV in the vacuum's step, and by up to 1.9 eV, or 30% of an ionisation energy. A doped film often has several nearly tied forms, and which is lowest can change the vacuum's step by 1 eV, or as much as its whole size."], "members": [{"member": "HfO2", "note": "Its record lists doubts.", "r²SCAN+rVV10": 0.87, "r²SCAN": 0.88, "PBEsol": 0.8, "LDA": 0.79}, {"member": "ZrO2", "note": "Its record lists doubts.", "r²SCAN+rVV10": 0.76, "r²SCAN": 0.76, "PBEsol": 0.69, "LDA": 0.69}, {"member": "Hf0.5Zr0.5O2", "note": "Its record lists doubts.", "r²SCAN+rVV10": -0.3, "r²SCAN": -0.3, "PBEsol": -0.28, "LDA": -0.28}], "agreement": {"margin": 0.05, "all methods": {"on_each_member's_sign": {"agree": 3, "disagree": 0}, "on_each_pair's_order": {"agree": 3, "disagree": 0}}, "r²SCAN against r²SCAN+rVV10": {"on_each_member's_sign": {"agree": 3, "disagree": 0}, "on_each_pair's_order": {"agree": 3, "disagree": 0}, "mean_difference": 0.00333, "mean_absolute_difference_as_percent_of_the_mean_size": 0.5, "mean_absolute_difference_in_changes_between_members_as_percent_of_their_mean_size": 0.9}, "PBEsol against r²SCAN+rVV10": {"on_each_member's_sign": {"agree": 3, "disagree": 0}, "on_each_pair's_order": {"agree": 3, "disagree": 0}, "mean_difference": -0.04, "mean_absolute_difference_as_percent_of_the_mean_size": 8.3, "mean_absolute_difference_in_changes_between_members_as_percent_of_their_mean_size": 7.7}, "LDA against r²SCAN+rVV10": {"on_each_member's_sign": {"agree": 3, "disagree": 0}, "on_each_pair's_order": {"agree": 3, "disagree": 0}, "mean_difference": -0.0433, "mean_absolute_difference_as_percent_of_the_mean_size": 8.8, "mean_absolute_difference_in_changes_between_members_as_percent_of_their_mean_size": 8.5}}}]}